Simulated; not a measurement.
{"material": "amorphous SiO₂/largely crystalline HfO₂ with an oxide layer of 50% Tb and 50% Tm", "family": "dipole layers between amorphous silica and largely crystalline hafnia", "design": {"dopant": "Tb", "codopant": "Tm", "share": 50}, "added_cations_1e14_per_cm2": {"Tb": 3.63, "Tm": 3.63}, "method": "Learned potentials made this structure. NEP89 quenched the two films, and PET-MAD relaxed them, and then, with every mass set to 25 u, melted the middle of the stack at 5000 K, held it at 3200 K for 4.5 ps, cooled it to 1400 K in 9 ps and then to 100 K, and relaxed it. r²SCAN in our DFT code at 500 eV (PAW, Γ point, dipole correction) then relaxed it for up to 12 steps, towards 0.12 eV/Å. Atoms tagged 0 stayed where the potentials put them, and those tagged 2 moved as one body. The undoped stacks' and crystalline oxides' values were calculated beforehand in our DFT code, with the same PAW files. A threshold shift is the vacuum step of a blank, which is the same stack with a layer of HfO₂, less this stack's. The learned potential is poor for open 4f shells, so it melted Y in place of Tb, and only the DFT relaxation tells the two apart. There Tb is trivalent, with its 4f electrons held in the core, so their levels are left out of the gap. The learned potential is poor for open 4f shells, so it melted Lu in place of Tm, and only the DFT relaxation tells the two apart. There Tm is trivalent, with its 4f electrons held in the core, so their levels are left out of the gap.", "check_against_measurements": "This method missed its check: for six elements, differences between mean shifts were 0.32 V off, where 0.25 was allowed and predicting no change gives 0.44. That supports a large change's direction, and not its size. The other quantities are unchecked. No measured shift was compared for Tb. No measured shift was compared for Tm.", "limits": "There is no silicon channel, gate metal or fixed charge, and the layer was put at the interface by hand. The potentials have no explicit long-range electrostatics. PET-MAD's energies favour large dipoles more than r²SCAN's do, so it probably exaggerates differences between layers. The slab's free faces can set its gap. The melt's height is fixed by an assumed volume for each oxide, which the added thickness mostly repeats.", "note": "This is one small glass. Its step scatters from glass to glass by 0.6 to 1.2 V, depending on the layer, so only the mean of many is a prediction. A state's shares are as our DFT code divides it among the atoms, and another division would give other shares.", "caution": "Some of these results are doubtful; see the notes after them.", "zero_of_the_shifts": "The blank only adds HfO₂ to HfO₂, which should shift nothing, yet its vacuum step lies 0.26 ± 0.05 V from that of the stack with no layer, for an unknown cause. So the zero of these shifts is unsure by about that much, and those from the blank were mostly more negative than the measured ones.", "threshold_shift_of_all_cells_V": {"mean": -0.295, "standard_error": 0.077, "cells": 128, "mean_from_the_stack_with_no_layer": -0.03}, "r2SCAN": {"vacuum_step_hafnia_less_silica_eV": -2.072, "slab_gap_eV": 3.62, "highest_filled_state_shares": {"O": 0.94, "Si": 0.03, "Hf": 0.0, "Tb": 0.0, "Tm": 0.03}, "lowest_empty_state_shares": {"O": 0.39, "Si": 0.0, "Hf": 0.61, "Tb": 0.0, "Tm": 0.0}, "threshold_shift_V": 0.25, "largest_force_left_eV_per_angstrom": 0.066, "dopants": {"Tb": {"effective_coordination_number": 5.47, "oxygen_bond_angstrom": 2.299, "share_of_its_oxygens_on_Si": 0.55, "share_of_its_oxygens_on_Hf": 0.7}, "Tm": {"effective_coordination_number": 4.79, "oxygen_bond_angstrom": 2.198, "share_of_its_oxygens_on_Si": 0.69, "share_of_its_oxygens_on_Hf": 0.44}}, "Si_O_Si_bridges": 36, "oxygens_on_one_Si": 24, "O_O_bonds": 0}, "structure_from_the_learned_potentials": {"cell_angstrom": [10.5, 10.5, 29.0], "elements": "O O Si O O O O O O Si Si Si Si O O Si O Si O O O Si Si O O Si O O Si O O O O Si O Si Si O O Si O O O O O O O O Si O O O Si O O O O Si Si Si Si O Si Si O O O O O Si O O Hf O O Hf O Hf Hf O O O Hf Hf O O Hf O Hf O Hf O O O Hf O Hf O O O O O Hf O O O O O O O O O O O O O O O O Hf O O Hf Hf O O O Hf O O Hf Hf O O O Hf O O Hf Hf O Hf Hf Hf O Tb O O Tb O O O Tm Tb O O Tm Tm O Tb O O Tm O", "tags": "11001001010010001110111011101010100111100110100101100101011000010011101021212121212121112222221211111221222211121111211111121122221122221221212211111111111111111111", "positions_angstrom": [[2.707, 2.173, 12.732], [4.292, 8.588, 9.834], [0.344, 5.976, 6.183], [9.718, 9.804, 5.371], [2.218, 2.314, 9.978], [4.152, 6.838, 7.87], [7.251, 0.693, 5.256], [6.608, 4.978, 11.099], [0.529, 8.757, 7.49], [7.176, 6.082, 15.186], [0.458, 9.596, 8.862], [3.5, 6.407, 6.443], [8.571, 0.789, 17.003], [6.832, 5.11, 6.733], [0.654, 3.058, 7.914], [5.507, 4.121, 6.601], [6.923, 10.452, 9.716], [9.21, 8.534, 11.307], [7.756, 5.761, 9.001], [6.113, 8.684, 7.875], [4.578, 2.894, 11.107], [3.247, 1.94, 11.22], [7.957, 5.762, 10.602], [4.323, 5.068, 5.986], [2.821, 8.356, 11.953], [3.432, 6.884, 12.45], [8.318, 2.003, 18.11], [5.189, 3.599, 8.109], [0.766, 2.117, 9.244], [5.562, 2.706, 5.729], [8.14, 7.307, 11.041], [8.28, 10.356, 7.459], [8.327, 9.826, 11.888], [6.818, 10.139, 8.142], [4.544, 0.043, 5.339], [1.741, 8.877, 16.589], [3.079, 9.284, 10.661], [6.343, 7.274, 16.024], [9.756, 9.074, 9.843], [5.759, 1.071, 5.893], [3.595, 9.379, 7.49], [4.815, 7.405, 13.253], [6.295, 2.402, 14.622], [9.48, 6.137, 7.112], [0.642, 4.963, 15.177], [8.721, 3.647, 7.463], [3.735, 7.748, 5.481], [10.257, 8.092, 12.416], [0.486, 8.895, 5.856], [10.145, 2.456, 10.385], [9.235, 4.88, 10.997], [1.92, 6.02, 6.66], [4.563, 8.34, 8.294], [6.66, 1.234, 12.154], [1.916, 9.595, 5.411], [3.445, 0.312, 11.091], [0.292, 7.362, 5.286], [5.316, 8.966, 13.284], [6.882, 10.384, 11.312], [8.717, 0.44, 5.987], [3.476, 9.358, 5.861], [0.119, 4.393, 5.704], [10.071, 3.192, 6.698], [9.782, 3.481, 11.662], [9.642, 1.796, 5.986], [0.574, 0.648, 8.486], [4.149, 9.789, 14.059], [1.782, 9.266, 9.733], [5.736, 9.34, 11.775], [8.234, 5.179, 7.6], [6.344, 5.064, 14.187], [5.866, 0.78, 7.489], [6.673, 5.661, 22.218], [1.337, 5.231, 18.185], [4.924, 6.774, 21.927], [5.434, 3.77, 15.793], [6.672, 4.288, 23.69], [6.373, 1.361, 18.513], [1.426, 2.997, 23.318], [2.303, 6.226, 13.45], [3.175, 4.288, 23.689], [3.3, 2.785, 19.555], [8.424, 8.247, 23.314], [1.34, 9.472, 19.678], [1.427, 9.502, 21.731], [10.166, 0.068, 20.132], [8.704, 9.238, 19.576], [10.398, 8.052, 19.712], [3.173, 5.661, 22.215], [3.174, 9.538, 23.69], [10.174, 0.414, 22.214], [10.174, 4.29, 23.69], [3.174, 1.847, 23.744], [6.674, 7.097, 23.743], [10.134, 6.408, 18.423], [1.426, 4.252, 21.734], [8.63, 3.736, 19.64], [9.14, 4.691, 17.915], [1.696, 10.118, 17.727], [9.234, 1.402, 15.678], [3.764, 5.893, 11.235], [8.422, 4.252, 21.735], [8.424, 2.997, 23.317], [10.064, 5.409, 20.156], [10.174, 1.849, 23.742], [3.173, 7.097, 23.74], [4.924, 1.526, 21.927], [10.174, 7.1, 23.742], [3.274, 8.318, 16.605], [8.651, 6.539, 14.786], [6.63, 5.427, 19.869], [8.422, 9.502, 21.73], [6.573, 9.472, 14.251], [8.258, 7.45, 18.535], [2.919, 8.141, 19.612], [3.251, 5.329, 20.071], [8.424, 6.777, 21.926], [6.604, 2.83, 19.849], [3.058, 0.189, 20.038], [4.619, 9.239, 19.7], [9.116, 9.999, 17.769], [4.784, 0.033, 18.187], [1.503, 3.813, 19.61], [6.674, 0.411, 22.217], [5.341, 7.858, 18.49], [6.978, 0.435, 16.667], [10.173, 9.54, 23.683], [1.425, 8.247, 23.314], [4.924, 9.499, 21.733], [1.426, 1.529, 21.927], [6.606, 6.39, 18.002], [3.038, 1.368, 17.93], [4.925, 4.25, 21.732], [6.675, 1.847, 23.743], [6.675, 9.538, 23.689], [4.924, 8.245, 23.316], [10.283, 2.838, 19.957], [8.424, 1.528, 21.926], [3.174, 0.412, 22.218], [1.945, 4.03, 13.924], [1.424, 6.777, 21.925], [4.889, 4.083, 19.562], [10.173, 5.662, 22.218], [4.925, 2.996, 23.316], [8.592, 2.901, 12.631], [5.175, 9.442, 16.119], [0.89, 7.615, 17.204], [1.181, 9.222, 15.122], [3.107, 6.572, 18.085], [6.751, 10.305, 19.902], [5.043, 2.635, 17.629], [1.296, 2.415, 14.955], [7.666, 0.878, 14.076], [0.25, 7.059, 14.226], [1.43, 2.56, 17.824], [0.613, 3.9, 12.433], [0.027, 3.309, 16.364], [4.818, 4.621, 9.918], [4.81, 5.208, 17.83], [2.377, 0.592, 14.304], [3.742, 4.067, 14.967], [3.506, 0.856, 16.096], [6.462, 3.41, 12.614], [7.044, 4.984, 16.5]]}, "structure_after_r2SCAN": {"cell_angstrom": [10.5, 10.5, 29.0], "elements": "O O Si O O O O O O Si Si Si Si O O Si O Si O O O Si Si O O Si O O Si O O O O Si O Si Si O O Si O O O O O O O O Si O O O Si O O O O Si Si Si Si O Si Si O O O O O Si O O Hf O O Hf O Hf Hf O O O Hf Hf O O Hf O Hf O Hf O O O Hf O Hf O O O O O Hf O O O O O O O O O O O O O O O O Hf O O Hf Hf O O O Hf O O Hf Hf O O O Hf O O Hf Hf O Hf Hf Hf O Tb O O Tb O O O Tm Tb O O Tm Tm O Tb O O Tm O", "tags": "11001001010010001110111011101010100111100110100101100101011000010011101021212121212121112222221211111221222211121111211111121122221122221221212211111111111111111111", "positions_angstrom": [[2.842, 2.13, 12.655], [4.274, 8.55, 9.83], [0.344, 5.976, 6.183], [9.718, 9.804, 5.371], [2.318, 2.215, 9.91], [4.152, 6.838, 7.87], [7.251, 0.693, 5.256], [6.701, 4.882, 11.169], [0.529, 8.757, 7.49], [7.282, 5.702, 15.014], [0.458, 9.596, 8.862], [3.5, 6.407, 6.443], [8.806, 0.277, 16.825], [6.832, 5.11, 6.733], [0.654, 3.058, 7.914], [5.507, 4.121, 6.601], [6.985, 10.455, 9.702], [9.299, 8.427, 11.285], [7.721, 5.698, 9.021], [6.113, 8.684, 7.875], [4.709, 2.761, 11.007], [3.351, 1.856, 11.146], [8.017, 5.673, 10.615], [4.323, 5.068, 5.986], [2.838, 8.224, 11.95], [3.445, 6.718, 12.364], [8.549, 1.466, 17.949], [5.189, 3.599, 8.109], [0.834, 2.096, 9.214], [5.562, 2.706, 5.729], [8.212, 7.219, 11.045], [8.28, 10.356, 7.459], [8.43, 9.733, 11.88], [6.818, 10.139, 8.142], [4.544, 0.043, 5.339], [1.922, 8.417, 16.381], [3.064, 9.198, 10.676], [6.482, 6.85, 15.921], [9.768, 9.017, 9.819], [5.759, 1.071, 5.893], [3.595, 9.379, 7.49], [4.893, 7.13, 13.09], [6.428, 2.085, 14.575], [9.48, 6.137, 7.112], [0.746, 4.631, 15.16], [8.721, 3.647, 7.463], [3.735, 7.748, 5.481], [10.366, 7.976, 12.365], [0.486, 8.895, 5.856], [10.248, 2.391, 10.382], [9.327, 4.805, 10.924], [1.92, 6.02, 6.66], [4.563, 8.34, 8.294], [6.654, 0.982, 12.189], [1.916, 9.595, 5.411], [3.47, 0.202, 11.184], [0.292, 7.362, 5.286], [5.484, 8.65, 13.113], [6.969, 10.215, 11.271], [8.717, 0.44, 5.987], [3.476, 9.358, 5.861], [0.119, 4.393, 5.704], [10.071, 3.192, 6.698], [9.853, 3.414, 11.625], [9.642, 1.796, 5.986], [0.574, 0.648, 8.486], [4.373, 9.516, 13.914], [1.765, 9.274, 9.768], [5.906, 9.056, 11.62], [8.234, 5.179, 7.6], [6.328, 4.742, 14.091], [5.866, 0.78, 7.489], [6.898, 5.048, 22.019], [1.559, 4.716, 17.987], [5.149, 6.162, 21.728], [5.544, 3.434, 15.733], [6.896, 3.675, 23.491], [6.582, 0.82, 18.313], [1.65, 2.385, 23.119], [2.398, 6.005, 13.401], [3.4, 3.676, 23.49], [3.498, 2.223, 19.41], [8.649, 7.635, 23.115], [1.567, 8.88, 19.483], [1.651, 8.89, 21.532], [10.39, -0.517, 19.937], [8.922, 8.686, 19.374], [10.62, 7.478, 19.503], [3.398, 5.048, 22.016], [3.398, 8.925, 23.491], [10.399, -0.198, 22.015], [10.399, 3.678, 23.492], [3.399, 1.235, 23.546], [6.899, 6.485, 23.544], [10.37, 5.865, 18.212], [1.65, 3.639, 21.535], [8.849, 3.158, 19.456], [9.323, 4.161, 17.749], [1.899, 9.606, 17.566], [9.451, 0.931, 15.515], [3.691, 5.788, 11.094], [8.647, 3.64, 21.536], [8.649, 2.384, 23.118], [10.311, 4.835, 19.953], [10.399, 1.237, 23.543], [3.398, 6.484, 23.541], [5.149, 0.913, 21.728], [10.399, 6.488, 23.543], [3.446, 7.833, 16.385], [8.717, 6.169, 14.523], [6.852, 4.852, 19.697], [8.647, 8.889, 21.531], [6.76, 9.02, 14.096], [8.483, 6.916, 18.352], [3.13, 7.573, 19.361], [3.48, 4.759, 19.865], [8.648, 6.164, 21.727], [6.82, 2.247, 19.682], [3.27, -0.396, 19.868], [4.829, 8.69, 19.495], [9.319, 9.458, 17.562], [4.984, -0.496, 17.989], [1.708, 3.278, 19.415], [6.898, -0.201, 22.018], [5.539, 7.273, 18.356], [7.209, -0.04, 16.448], [10.398, 8.928, 23.484], [1.65, 7.635, 23.115], [5.148, 8.886, 21.534], [1.65, 0.916, 21.728], [6.847, 5.86, 17.859], [3.215, 0.847, 17.766], [5.15, 3.637, 21.533], [6.9, 1.235, 23.544], [6.899, 8.926, 23.49], [5.149, 7.632, 23.117], [10.503, 2.273, 19.781], [8.648, 0.916, 21.727], [3.398, -0.201, 22.019], [2.065, 3.787, 13.875], [1.648, 6.165, 21.726], [5.1, 3.5, 19.374], [10.398, 5.05, 22.019], [5.15, 2.384, 23.117], [8.654, 2.778, 12.524], [5.352, 8.95, 15.927], [1.041, 7.142, 16.94], [1.371, 8.869, 14.946], [3.341, 6.029, 17.794], [6.968, 9.74, 19.7], [5.249, 2.119, 17.511], [1.449, 2.086, 14.792], [7.746, 0.504, 14.03], [0.328, 6.754, 14.114], [1.624, 2.056, 17.664], [0.657, 3.847, 12.434], [0.179, 2.873, 16.232], [4.942, 4.596, 9.909], [5.068, 4.645, 17.631], [2.544, 0.274, 14.064], [3.818, 3.814, 15.01], [3.628, 0.462, 15.921], [6.537, 3.148, 12.546], [7.292, 4.57, 16.298]]}, "notes_on_the_results": {"known_limit": "Where our DFT code holds a lanthanide's 4f shell in the core, it uses pslibrary's PAW files with an added f projector. That projector was set by agreement with VASP, so a repeat in VASP isn't wholly independent. "}, "run_times": ["melt and quench of 2 cells with the learned potential PET-MAD, 64 runs (164 atoms): 1,967 to 5,433 s each on 4 vCPUs (AMD EPYC, Intel Xeon).", "r²SCAN relaxation in our DFT code, 128 runs (164 atoms): 155 to 978 s each on 16 vCPUs (AMD EPYC, Intel Xeon).", "HSE06 single point in our DFT code, 4 runs (164 atoms): 608 to 1,750 s each on 16 vCPUs (AMD EPYC, Intel Xeon)."]}